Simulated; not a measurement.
{"formula": "Rh2CrGe", "space_group": "Fm-3m", "property": "optical response and colour of a metal", "method": {"name": "r²SCAN", "program": "dft", "known_error": "In our tests on 21 metals, its reflectance near 633 nm missed the measured one by 4 percentage points in the median, but by 19 to 28 in copper, TiN and AuAl₂, and in an earlier test by 38 in VN."}, "notes": ["The spectrum is that of independent particles, without local fields or spin–orbit coupling. The free electrons' damping isn't calculated, but taken as 0.1 eV. The transitions between bands are smeared by 0.1 eV, and their lifetimes, which would smooth peaks and dips, are left out.", "A reflectance is a flat surface's at normal incidence, and the colour is that of its mirror reflection in daylight. They and ε are means over polarisations. The film is free-standing and has that mean ε, and the sunlight is AM1.5G. The sphere is far smaller than the wavelength, and a value for a range is a mean over photon energy. The dip is the lowest clear local minimum from 390 to 750 nm, and its place is only rough.", "These are the figures of the magnetic order that is given, and can change much with that order. The plasma energy and colour can be far off if the moments are false.", "The lowest plasmon is taken as the first energy at which ε₁ rises through zero with an ε₂ under 2, or under 5 if that zero is sharp. The strongest peak of energy loss can lie far higher. Over 8 eV ε₁ often grazes zero, so the plasmon can be many eV wide, and another zero could have counted. Its energy hasn't been tested against measurement.", "The remaining notes are on the crystal's structure and ground state.", "r²SCAN puts the magnetic metals Cr, Fe and Co too low in energy beside many of their compounds, so one that has been made can seem unstable, most of all where that element is among its competing phases.", "r²SCAN can give a metal moments that are too large, or that the real one lacks, and can choose the wrong order."], "values": {"unscreened_plasma_energy_of_free_electrons_eV": 3.11, "lowest_plasmon_eV": 16.08, "interband_onset_eV": null, "reflectance_percent": {"450 nm": 50, "550 nm": 49, "633 nm": 47, "650 nm": 46}, "permittivity_at_633_nm": {"ε1": 12, "ε2": 18}, "dip_in_reflectance": {"wavelength_nm": 400, "reflectance_percent": 43}, "interband_ε2": {"0.5 eV": 57, "0.75 eV": 38, "1 eV": 23, "1.25 eV": 18, "1.5 eV": 16, "2 eV": 18, "3 eV": 13, "5 eV": 14}, "colour_CIELAB": {"L*": 76, "a*": -4, "b*": 0, "C*": 4}, "sunlight_absorbed_by_an_opaque_piece_percent": 49, "daylight_through_a_10_nm_film_percent": 21, "absorption_of_a_small_sphere_in_water_um2_per_um3": {"400 to 700 nm": 11, "700 to 1350 nm": 6.0}, "mean_interband_ε2_from_800_to_2500_nm": 29}, "structure": {"cell": {"a": 6.035}, "sites": [["Rh", "8c", 0.25, 0.25, 0.25], ["Cr", "4a", 0, 0, 0], ["Ge", "4b", 0.5, 0.5, 0.5]], "relaxed_in": "r²SCAN", "starting_structure": "a guess, made by putting other elements into another crystal's structure, and relaxing or resizing it with learned potentials"}, "ground_state": {"method": "r²SCAN", "program": "dft", "energy_above_hull_meV_per_atom": 58, "magnetic_order": "ferromagnetic"}, "notes_on_the_results": {"notes": ["The mean ε₁ first rises through zero at 1.07 eV, but with an ε₂ of 22 that is too damped to count as a plasmon. The lowest zero that is sharp, or has little loss, is the plasmon at 16.08 eV.", "Up to 8 eV, the mean ε₂ of the transitions between bands has local peaks of 25 at 2.4 eV and 16 at 4.6 eV. It is already over 1 at 0.3 eV, the lowest energy that is looked at, so no onset is given. A clear window, in which it stays under 1 just above the plasmon, is looked for only where the plasmon lies under 5 eV.", "The absorption of a small sphere of it in water has no strong, clear peak between 0.5 and 5 eV, but rises to 38 μm² per μm³ by 5 eV. The sphere's plasmon needs ε₁ near −3.5 and a small ε₂.", "The remaining notes are on the crystal's structure and ground state.", "The crystal lies 58 meV per atom above another structure of this formula, one built by analogy with a form of Rh₂CrSn, in space group I4/mmm."]}, "run_times": {"this_property": ["r²SCAN single point with independent-particle optics (4 atoms, 16×16×16 k-mesh, 68 bands, k·p interpolation between the k-points, spin-polarised): 92 s on 4 vCPUs (Intel Xeon)."]}}